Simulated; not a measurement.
{"step": "SiCl3CH3* → SiCl2CH3* + Cl*", "face": "Cu(111)", "about": "Part of a network of reactions for the thermal atomic layer deposition of Cu on itself. The slab was cut from the crystal at rev-vdW-DF2's lattice (a = 3.608 Å), and is 6.2 Å thick, with its lowest 50% of atoms held. In rev-vdW-DF2's tests of this slab with Cl, CO and an adatom, a finer k-mesh than the energies' moved an energy of adsorption by up to 0.02 eV (1.4%), a wider cell (where the site was the same) by 0.03 eV (2.2%), and more held layers by 0.04 eV (3.0%), where the percentages are of those energies' mean size.", "method": "Plane-wave PAW DFT in our DFT code. rev-vdW-DF2 made the structures and vibrations, from starts that learned potentials proposed, and r²SCAN+rVV10, optB88-vdW and RPBE are single points on those structures. optB88-vdW is close kin to rev-vdW-DF2, so their agreement shows little, and RPBE has no dispersion, so it binds large fragments too weakly. A star marks what is adsorbed. Each fragment is alone in its cell on a clean face, where a film that grows is crowded and rough. Energies are electronic, with no zero-point energy unless they say so. The slab is Cu64, with its lowest 32 atoms held, in a cell of 0.90 nm² by 25 Å, with a dipole correction. Its k-mesh is 2×2 shifted for structures and 4×4 shifted for energies, which are extrapolated from a Gaussian smearing of 0.2 eV. Each energy had a search for lower electronic states. rev-vdW-DF2's also tested for a magnet, and the other methods have spin only where it found one. Wavenumbers are with the slab held still, so by the reduced mass the stretch of a bond to one of its atoms is too low, by up to about half where that atom is much the lighter. Reactants and products are each at their lowest found, and apart, from runs that aren't among those timed here. For a metal complex that any cycle doses, a whole silane, H2, O2, O3 and N2O, that is only among the forms in which it lands from the gas. Free molecules and solids were relaxed in rev-vdW-DF2 too, in cells and meshes of their own, and each method has one cutoff for them and the slab. Atoms count as bonded within 1.22 times the sum of their covalent radii plus 0.1 Å, and hollows of different stacking aren't told apart.", "search": "The learned potential PET-MAD began 18 scans and 40 guesses with the bonds half made, and refined the lowest, which it also tried at 24 other places. Another learned potential climbed from 32 copies of the lowest tops. DFT tried 3 of the lowest paths, and a lower one may exist. Moves between sites and conformers are taken to be faster than the step. One calculator jumped between all these structures, which is the likely cause of any warning on its trajectory's energy.", "known_errors": ["Against 15 barriers of small molecules on Ru, Rh, Ir and NiAl, derived from measurements (three are those of functionals that match molecular beams, one of them RPBE), the mean absolute error was 0.41 eV (46% of the mean size) in rev-vdW-DF2, 0.50 (55%) in r²SCAN+rVV10, 0.35 (39%) in optB88-vdW and 0.16 (18%) in RPBE. On average rev-vdW-DF2 put the 7 from the gas 0.56 eV (77%) too low, the 5 splittings on the surface 0.29 eV (31%) too low and the 3 recombinations 0.28 eV (22%) too high. In rev-vdW-DF2, 29 differences between them of over 0.2 eV (0.87 on average) were 58% off, and 86% had the right sign. So rev-vdW-DF2 missed our pass mark (0.2 eV and 25%, with differences under 50% off and 85% right in sign). RPBE met it. Trends between faces are barely tested. No measured case had a halogen, a precursor or a large ligand, or was on Mo or a silicide.", "A random 162 steps were searched again on PET-MAD alone, about three times as hard and from another seed. In rev-vdW-DF2 its top was over 0.1 eV lower (about 14% of a typical barrier) in 24, and that much higher in 11. Only 10 of the lower ones were converged saddles that lead to the products, and those were at most 0.5 eV lower.", "As a test of the program alone, VASP made r²SCAN+rVV10 single points on the same structures for 1099 steps of smaller fragments without spin. Its barriers differed from our DFT code's by a mean 0.004 eV (0.6% of their mean size), and by at most 0.03."], "outcome": "The top is a saddle that was converged on DFT's forces, with a negative curvature along its mode. DFT relaxations from its two sides gave the structures before and after it. Those could stop at 0.05 eV/Å, so either may be a shelf and no true minimum.", "top_above_the_reactants_eV": {"rev-vdW-DF2": 0.85, "r²SCAN+rVV10": 0.79, "optB88-vdW": 0.9, "RPBE": 1.38, "range": "0.59 eV, 60% of their mean size (0.11 eV without RPBE)"}, "top_above_the_free_molecule_eV": {"rev-vdW-DF2": 0.44, "r²SCAN+rVV10": 0.25, "optB88-vdW": 0.36, "RPBE": 1.69, "range": "1.44 eV, 210% of their mean size (0.19 eV without RPBE)", "signs": "agree"}, "reaction_energy_eV": {"rev-vdW-DF2": -0.5, "r²SCAN+rVV10": -0.85, "optB88-vdW": -0.41, "RPBE": 0.09, "range": "0.94 eV, 203% of their mean size (0.44 eV without RPBE)", "signs": "differ, but only by RPBE's"}, "rates": {"about": "By transition-state theory, at kT/h over the highest in free energy of the top and the two sides, with no tunnelling, diffusion or count of equivalent paths. Where two fragments meet, a constant is per site, and is to be multiplied by both coverages. The adsorbate's atoms vibrate harmonically on a rigid slab, with imaginary modes and those under 50 cm⁻¹ raised to that, which understates the entropy of what is loosely bound.", "°C": [200, 300, 400], "forward": {"rev-vdW-DF2_zero_point_change_to_the_top_eV": -0.03, "rev-vdW-DF2_prefactor_over_the_top_at_300_°C_per_s": "3.4e+12", "log10_rate_constant_per_s": {"rev-vdW-DF2": [3.7, 5.3, 6.4], "r²SCAN+rVV10": [4.3, 5.8, 6.8], "optB88-vdW": [3.2, 4.9, 6.0], "RPBE": [-1.9, 0.6, 2.4], "range": [6.2, 5.2, 4.4], "range_without_RPBE": [1.1, 0.9, 0.8]}}, "backward": {"rev-vdW-DF2_zero_point_change_to_the_top_eV": 0.01, "rev-vdW-DF2_prefactor_over_the_top_at_300_°C_per_s": "3.4e+12", "log10_rate_constant_per_s": {"rev-vdW-DF2": [-1.9, 0.6, 2.4], "r²SCAN+rVV10": [-5.1, -2.0, 0.2], "optB88-vdW": [-1.4, 1.0, 2.7], "RPBE": [-1.3, 1.1, 2.8], "range": [3.8, 3.1, 2.6], "range_without_RPBE": [3.7, 3.0, 2.5]}}, "from_the_gas": {"about": "Of an ideal gas that is trapped at every collision, and then either leaves or takes this step, on 15 sites a nm².", "collisions_per_site_and_s_at_10_Pa": [6600.0, 6000.0, 5500.0], "log10_chance_per_collision": {"rev-vdW-DF2": [-8.5, -7.5, -6.8], "r²SCAN+rVV10": [-6.5, -5.9, -5.4], "optB88-vdW": [-7.7, -6.9, -6.2], "RPBE": [-21.9, -18.6, -16.2], "range": [15.4, 12.7, 10.8], "range_without_RPBE": [2.0, 1.6, 1.4]}}}, "in_rev-vdW-DF2": {"apart": {"SiCl3CH3*": "no bond to the slab", "SiCl2CH3*": "Si to 3 Cu", "Cl*": "Cl to 3 Cu"}, "along_the_path": {"before": {"eV_against_the_top_on_the_structures_mesh": -0.76, "parting_Si5–Cl7_Å": 2.06, "bonded": "no bond to the slab"}, "top": {"eV_against_the_top_on_the_structures_mesh": 0.0, "parting_Si5–Cl7_Å": 2.17, "bonded": "Si to 1 Cu; Cl to 1 Cu (×3)"}, "after": {"eV_against_the_top_on_the_structures_mesh": -1.32, "parting_Si5–Cl7_Å": 4.1, "bonded": "Si to 2 Cu; Cl to 1 Cu; Cl to 3 Cu"}}, "at_the_top": {"bonds_to_the_slab_Å": {"Si5–Cu(s)": [2.78], "Cl6–Cu(s)": [2.58], "Cl7–Cu(s)": [2.58], "Cl8–Cu(s)": [2.59]}, "own_bonds_Å": {"C1–H2": 1.1, "C1–H3": 1.1, "C1–H4": 1.1, "C1–Si5": 1.88, "Si5–Cl6": 2.17, "Si5–Cl7": 2.17, "Si5–Cl8": 2.17}, "bader_charge_e": -0.29, "bader_charges_e": {"C1": -0.69, "H2": 0.03, "H3": 0.03, "H4": 0.03, "Si5": 2.38, "Cl6": -0.69, "Cl7": -0.68, "Cl8": -0.68}, "work_function_eV": {"clean": 5.02, "with_it": 4.46}, "d_band_centre_of_the_bonded_atoms_when_clean_eV": -2.44, "largest_move_of_a_slab_atom_Å": 0.05, "wavenumbers_cm-1": "145i 31 33 33 53 55 99 100 153 232 235 235 282 414 415 674 796 798 1241 1402 1403 2950 3036 3038", "structure_Å": "C1 0.00 0.00 4.71; H2 -0.52 -0.89 5.09; H3 1.03 0.00 5.08; H4 -0.51 0.90 5.08; Si5 -0.01 0.00 2.83; Cl6 -2.16 -0.02 2.60; Cl7 1.07 1.87 2.59; Cl8 1.07 -1.87 2.59; Cu(s) 0.01 -0.02 0.05; Cu(s) -2.54 -0.02 0.04; Cu(s) 1.29 2.20 0.04; Cu(s) 1.29 -2.23 0.04"}}, "notes": ["SiCl3CH3* is taken as it lands from the gas, with no full bond from its Si to the slab. A form with one may be much lower, and may be the one in which it lands on another face.", "In RPBE the reactant lies above the free molecule at this structure, so that method's rates here mean little."], "run_times": ["a search for a fragment's poses with the learned potential PET-MAD (72 atoms): 598 s on 16 vCPUs (Intel Xeon).", "a search for a step's saddles with the learned potential PET-MAD (72 atoms): 1,970 s on 16 vCPUs (Intel Xeon).", "rev-vdW-DF2 search for a saddle and its ends in our DFT code, with the learned potential PET-MAD choosing the steps (72 atoms): 799 s on 16 vCPUs (AMD EPYC).", "rev-vdW-DF2 relaxation of a slab in our DFT code (64 atoms): 33 s on 16 vCPUs (AMD EPYC).", "rev-vdW-DF2 single point on a slab in our DFT code, with a search for lower electronic states, 3 runs (64 to 72 atoms): 22 to 482 s each on 16 vCPUs (AMD EPYC, Intel Xeon).", "r²SCAN+rVV10 single point on a slab in our DFT code, with a search for lower electronic states, 2 runs (64 to 72 atoms): 210 to 231 s each on 16 vCPUs (AMD EPYC).", "optB88-vdW single point on a slab in our DFT code, with a search for lower electronic states, 2 runs (64 to 72 atoms): 73 to 148 s each on 16 vCPUs (Intel Xeon).", "RPBE single point on a slab in our DFT code, with a search for lower electronic states, 2 runs (64 to 72 atoms): 50 to 72 s each on 16 vCPUs (AMD EPYC).", "searches for saddles and their ends with a learned potential, and not DFT (72 atoms): 17 s on one shared H100.", "rev-vdW-DF2 force constants of an adsorbate by finite differences in our DFT code, 2 runs (72 atoms): 364 to 534 s each on 16 vCPUs (AMD EPYC)."]}